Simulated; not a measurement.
{"formula": "UO2(NO3)2·6H2O", "space_group": "Cmc2_1", "property": "Bader charges", "method": {"name": "r²SCAN+rVV10, with Bader's analysis of the density", "program": "our DFT code", "known_error": "In our tests on over 100 crystals, our DFT code's and VASP's mean charges of an element differed by 0.01 e in the median, and by about 0.3 e at most, in perchlorates, where our DFT code's match a calculation with all the electrons."}, "notes": ["Sites are numbered by element in the order of the structure's list, and are given only where an element's atoms differ by 0.05 e or more.", "A Bader charge is not an oxidation state: in a salt it's usually smaller, and in an alloy it also counts how the atoms share the space.", "Our own script averages the atoms' charges, and gives any maximum of the density on a bond between two like atoms of a non-metal or metalloid to those atoms.", "The values leave out spin–orbit coupling.", "The remaining notes are on the crystal's structure and ground state.", "Where empty 5f levels set the gap, that in r²SCAN+rVV10 can be far narrower than a hybrid functional's, and we haven't tested it against measurement.", "With spin–orbit coupling a gap in r²SCAN+rVV10 is usually too narrow, so it needn't be nearer the real one than the gap without."], "values": {"mean_charges_e": {"N": 0.9, "H": 0.65, "U": 3.08, "O": -0.9}, "charges_of_unlike_sites_e": {"O1": -0.5, "O2": -0.55, "O3": -0.9, "O4": -0.92, "O5": -0.56, "O6": -0.55, "O7": -1.27, "O8": -1.24, "O9": -1.25}, "mean_basin_volumes_Å3": {"N": 5.3, "H": 1.7, "U": 14.6, "O": 16.4}}, "structure": {"cell": {"a": 12.788, "b": 7.8, "c": 11.076}, "sites": [["N", "4a", 0, 0.0106, 0], ["N", "4a", 0, 0.2914, 0.296], ["H", "8b", 0.1309, 0.2923, 0.5802], ["H", "8b", 0.1303, 0.0507, 0.241], ["H", "8b", 0.2005, 0.1006, 0.6933], ["H", "8b", 0.2307, 0.3174, 0.9797], ["H", "8b", 0.2308, 0.4293, 0.8562], ["H", "8b", 0.236, 0.3605, 0.6401], ["U", "4a", 0, 0.3659, 0.9121], ["O", "4a", 0, 0.1416, 0.525], ["O", "4a", 0, 0.1463, 0.2511], ["O", "4a", 0, 0.2742, 0.7659], ["O", "4a", 0, 0.4581, 0.059], ["O", "8b", 0.084, 0.0947, 0.9855], ["O", "8b", 0.0839, 0.3676, 0.3207], ["O", "8b", 0.1862, 0.3749, 0.9185], ["O", "8b", 0.2033, 0.2639, 0.5956], ["O", "8b", 0.2023, 0.0112, 0.2357]], "relaxed_in": "r²SCAN+rVV10", "starting_structure": "a calculated one from the Materials Project"}, "ground_state": {"method": "r²SCAN+rVV10", "program": "our DFT code", "energy_above_hull_meV_per_atom": 0, "magnetic_order": "none"}, "run_times": {"this_property": ["Our DFT code, r²SCAN+rVV10 single point with Bader charges (58 atoms, 96 k-points): 47 s on 16 vCPUs (AMD EPYC)."]}}